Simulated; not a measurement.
{"formula": "BaMoCl6", "space_group": "R-3", "property": "magnetic ground state among collinear orders", "method": {"name": "r²SCAN+U+rVV10 (U = 2.7 eV on Mo)", "program": "dft", "known_error": "On oxides and halides with a U in our tests, it told rightly whether a magnet has a net moment or is an antiferromagnet in 158 of 184, missed measured ordered moments by 0.3 μB on average, and gave an order to 10 of 11 that really have none. Its competing phases and elements may have used any of our builds. Put on one zero, their energies agreed within 0.13 meV per atom in nine of ten, but about one magnetic run in fifty ended in another state."}, "notes": ["The moments are spins alone, and a site's is that within a sphere whose radius is about 0.4 of its atom's shortest bond. That holds only a third to three quarters of a 4d or 5d ion's spin."], "caution": "Some of these results are doubtful; see the notes after them.", "values": {"magnetic_order": "ferromagnetic", "kind_of_order_is_decided_in_this_method": true, "net_moment_μB_per_formula_unit": 2.0, "magnetisation_T": 0.1, "site_moments_μB": {"Mo": 1.46}, "list_of_orders": [{"order": "parallel spins", "energy_meV_per_magnetic_atom": 0}, {"order": "spins opposed in none of the Mo–Mo pairs at 6.55 Å and all at 7.14 Å", "energy_meV_per_magnetic_atom": 1.6}, {"order": "spins opposed in 2/3 of the Mo–Mo pairs at 6.55 Å and 1/3 at 7.14 Å", "energy_meV_per_magnetic_atom": 1.7}, {"order": "spins opposed in 2/3 of the Mo–Mo pairs at 6.55 Å and 2/3 at 7.14 Å", "energy_meV_per_magnetic_atom": 2.5}]}, "structure": {"cell": {"a": 6.554, "c": 18.156}, "sites": [["Ba", "3a", 0, 0, 0], ["Mo", "3b", 0, 0, 0.5], ["Cl", "18f", 0.0067, 0.4055, 0.091]], "relaxed_in": "r²SCAN+U+rVV10 (U = 2.7 eV on Mo)", "starting_structure": "a calculated one from the Alexandria database"}, "ground_state": {"method": "r²SCAN+U+rVV10", "program": "dft", "energy_above_hull_meV_per_atom": 48}, "notes_on_the_results": {"notes": ["By their coarse meshes of k-points, the list's energies can be several meV off.", "This is the lowest state found from five collinear starts. The list's distances and energies, per Mo, are from rougher runs with fewer k-points, on the structure relaxed from parallel spins. With the full k-points, and relaxed only where that promised a gain, the best other state lies 1.6 meV per Mo higher. The list leaves out the state without moments, which lies at +1812.", "The electrons with a U may settle in several states, and this is the lowest that a search found in this cell.", "The gap in r²SCAN+U+rVV10 may be too narrow, but a U on Mo or W can also open a gap in a crystal that is really a metal."]}}